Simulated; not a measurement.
{"formula": "Sr2ZnGa3", "space_group": "Fmmm", "property": "orbital make-up of the electronic states", "method": {"name": "r²SCAN, with Löwdin's projections of the states", "program": "our DFT code", "known_error": "In our tests on 61 crystals, our DFT code and VASP agreed within 0.05 eV on a centre and 1 point on a share nine times in ten, but another choice of orbitals often changes a share by 10 to 60% of itself, and typically moves a centre by 0.1 eV, or by 0.3 for an early metal's d and 0.7 for a metal's p."}, "notes": ["Our DFT code projects the states on free atoms' orbitals, made orthogonal by Löwdin's method, and our own script averages over energy, so counts and shares are approximate.", "A shell's centre is the mean energy of the middle 80% of its filled states, over all its element's atoms, and its marks are the means around their 10% and 90% points. Its count includes its share of the bonds, so a formally empty shell has one too.", "In our tests against measurement (in arXiv:1505.05245 and arXiv:2007.11150), r²SCAN put the d states of Zn and Cd 1.6 to 3.2 eV too high.", "Energies are from the Fermi level, and states are counted down to −17 eV. A shell may have gaps between its marks, so its centre is a mean and needn't be a level. Weight in a distant band can pull a mark far out, and the centre too.", "Densities of states are of both spins, and are converged to about 5%, except beside narrow peaks and in dips. Those at the Fermi level are averaged over about 0.1 eV, so beside a steep edge they take in its tail.", "The rest of the states lies in shells that aren't named, such as most elements' outer s, or in no orbital, as between the atoms. Most metals' empty p shells aren't projected on, so their neighbours' counts and shares take in part of that weight.", "The empty d shell of Sr is projected on for the shares, and not for the counts.", "The d shell of Sr is wide enough to take in part of the neighbours' states, so its weight at the Fermi level can be too high."], "structure": {"cell": {"a": 8.707, "b": 9.377, "c": 15.058}, "sites": [["Sr", "8f", 0.25, 0.25, 0.25], ["Sr", "8h", 0, 0.2476, 0], ["Zn", "8i", 0, 0, 0.1669], ["Ga", "8i", 0, 0, 0.3336], ["Ga", "16n", 0.2489, 0, 0.4172]], "relaxed_in": "r²SCAN", "starting_structure": "a calculated one, made by putting other elements into a structure from the Materials Project or the Crystallography Open Database and relaxing it with the learned potential PET-OMat"}, "values": {"filled_shells": {"Zn 3d": {"electrons_per_atom": 10.0, "centre_eV": -7.23, "lower_mark_eV": -7.5, "upper_mark_eV": -7.0}, "Ga 4s": {"electrons_per_atom": 1.3, "centre_eV": -6.22, "lower_mark_eV": -8.3, "upper_mark_eV": -2.4}, "Ga 4p": {"electrons_per_atom": 2.8, "centre_eV": -1.91, "lower_mark_eV": -5.9, "upper_mark_eV": -0.3}}, "states_at_the_fermi_level_per_eV_per_atom": 0.62, "mean_states_per_eV_per_atom_in_ranges_from_the_fermi_level": {"−1.5 to 0 eV": 0.6, "−0.3 to 0 eV": 0.66, "0 to 0.3 eV": 0.54, "0 to 1.5 eV": 0.39}, "shares_at_the_fermi_level_percent": {"Ga 4p": 54, "Sr 4d": 35, "Ga 4s": 1, "the rest": 9}, "states_at_the_fermi_level_per_eV_per_atom_of_its_element": {"Sr 4d": 0.65, "Zn 3d": 0.012, "Ga 4s": 0.017, "Ga 4p": 0.67}}, "ground_state": {"method": "r²SCAN", "program": "our DFT code", "energy_above_hull_meV_per_atom": 17, "magnetic_order": "none"}, "notes_on_the_results": {"notes": ["Within 1.5 eV of the Fermi level the density of states, per eV and atom and averaged over about 0.1 eV, is highest (0.75) at −0.60 eV. It stays above half of that from −2.03 to +0.58 eV, which reaches beyond those 1.5 eV. Within 1.5 eV of the Fermi level it is lowest (0.25) at +0.80 eV."]}, "run_times": {"this_property": ["Our DFT code, r²SCAN single point with density of states, 2 runs (12 atoms, 6×6×6 k-mesh, 11×11×11 k-mesh for the density of states): 41 to 49 s each on 16 vCPUs (AMD EPYC).", "Of these, the runs added for the analysis of the shells (methods run: r²SCAN) used 13 vCPU-minutes.", "Of these, the runs added for the analysis of the Fermi level (methods run: r²SCAN) used 11 vCPU-minutes.", "A calculation may also rest on runs that weren't added for it."]}}